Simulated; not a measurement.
{"fragment": "cyclo[C(CH(CH3)2)CH2CH2CH(CH3)CHCH]", "formula": "C10H17", "face": "Ru(10-11)", "about": "Part of a network of reactions for the thermal atomic layer deposition of Ru on itself. The slab was cut from the crystal at rev-vdW-DF2's lattice (a = 2.711, c = 4.276 Å), and is 6.5 Å thick, with its lowest 50% of atoms held. In rev-vdW-DF2 its surface energy is 10% above that of the lowest face that was tried, (0001). In rev-vdW-DF2's tests of this slab with Cl, CO and an adatom, a finer k-mesh than the energies' moved an energy of adsorption by up to 0.02 eV (1.0%), a wider cell (where the site was the same) by 0.008 eV (0.4%), and more held layers by 0.09 eV (4.8%), where the percentages are of those energies' mean size.", "method": "Plane-wave PAW DFT. rev-vdW-DF2 made the structures and vibrations, from starts that learned potentials proposed, and r²SCAN+rVV10, optB88-vdW and RPBE are single points on those structures. optB88-vdW is close kin to rev-vdW-DF2, so their agreement shows little, and RPBE has no dispersion, so it binds large fragments too weakly. A star marks what is adsorbed. Each fragment is alone in its cell on a clean face, where a film that grows is crowded and rough. Energies are electronic, with no zero-point energy unless they say so. The slab is Ru96, with its lowest 48 atoms held, in a cell of 1.59 nm² by 25 Å, with a dipole correction. Its k-mesh is 2×2 shifted for structures and 2×2 shifted for energies, which are extrapolated from a Gaussian smearing of 0.2 eV. Each energy had a search for lower electronic states. rev-vdW-DF2's also tested for a magnet, and the other methods have spin only where it found one. Free molecules and solids were relaxed in rev-vdW-DF2 too, in cells and meshes of their own, and each method has one cutoff for them and the slab. Atoms count as bonded within 1.22 times the sum of their covalent radii plus 0.1 Å, and hollows of different stacking aren't told apart. Wavenumbers are with the slab held still, so by the reduced mass the stretch of a bond to one of its atoms is too low, by up to about half where that atom is much the lighter.", "search": "The learned potential PET-MAD relaxed 112 starts, which were made by docking it at random sites. It then tried 96 changes to the lowest. Another learned potential relaxed 144 more starts. DFT relaxed 4 of the proposed structures.", "known_errors": ["Against 9 binding energies of H, O and small molecules on Ru, Rh and Ir, derived from measurements, the mean absolute error was 0.33 eV (29% of the mean size) in rev-vdW-DF2, 0.49 (43%) in r²SCAN+rVV10, 0.33 (29%) in optB88-vdW and 0.29 (25%) in RPBE. In rev-vdW-DF2, all of them were too strong. RPBE's error is mostly that of NH₃ and two alkanes, which it binds too weakly or not at all. In rev-vdW-DF2, 7 differences between them of over 0.2 eV (0.61 on average) were 25% off, and 100% had the right sign. So rev-vdW-DF2 missed our pass mark (0.2 eV and 25%, with differences under 50% off and 85% right in sign). Trends between faces are barely tested. No measured case had a halogen, a precursor or a large ligand, or was on Mo or a compound.", "A random 75 early fragments were searched again, about three times as hard and from another seed. In rev-vdW-DF2 that found a state over 0.1 eV lower (3% of a mean formation energy) in 6 of them, by at most 0.8 eV. The larger ones among them had had about 50 to 65 starts on PET-MAD, where later ones have 112."], "first_starts_that_became_something_else_on_PET-MAD": {"cyclo[C(CH(CH3)2)CCHCH(CH3)CH2CH2]* + H*": 9, "cyclo[C(CH(CH3)2)CH2CH2CH(CH3)CCH]* + H*": 2}, "formation_energy_eV": {"reaction": "10 CH4(g) → cyclo[C(CH(CH3)2)CH2CH2CH(CH3)CHCH]* + 11.5 H2(g)", "rev-vdW-DF2": 5.62, "r²SCAN+rVV10": 6.24, "optB88-vdW": 5.74, "RPBE": 9.48, "range": "3.86 eV, 57% of their mean size (0.62 eV without RPBE)", "signs": "agree"}, "in_rev-vdW-DF2": {"bonded": "C to 1 Ru (×2); H to 1 Ru (×2); C to 2 Ru (×2)", "bonds_to_the_slab_Å": {"C5–Ru(s)": [2.42], "H6–Ru(s)": [1.88], "C7–Ru(s)": [2.15, 2.36], "C9–Ru(s)": [2.18, 2.37], "H10–Ru(s)": [1.99], "C11–Ru(s)": [2.19]}, "own_bonds_Å": {"C1–C5": 1.53, "C5–H6": 1.2, "C5–C7": 1.51, "C7–H8": 1.15, "C7–C9": 1.48, "C9–H10": 1.15, "C9–C11": 1.45, "C11–C12": 1.53, "C12–C14": 1.54, "C12–C18": 1.52, "C11–C22": 1.53, "C5–C25": 1.54, "C22–C25": 1.53}, "bader_charge_e": -0.36, "bader_charges_e": {"C1": 0.02, "C5": 0.0, "C7": -0.22, "C9": -0.2, "C11": -0.1, "C12": 0.07, "C14": 0.02, "C18": 0.01, "C22": 0.03, "C25": 0.05}, "work_function_eV": {"clean": 5.2, "with_it": 4.27}, "d_band_centre_of_the_bonded_atoms_when_clean_eV": -1.38, "largest_move_of_a_slab_atom_Å": 0.14, "wavenumbers_cm-1": "53 75 85 103 118 154 167 198 211 213 219 255 277 314 352 362 410 431 458 509 538 578 661 698 755 849 863 869 893 894 931 957 985 1008 1014 1020 1031 1071 1083 1089 1111 1142 1156 1165 1186 1212 1235 1267 1284 1305 1316 1338 1341 1352 1361 1385 1409 1420 1423 1428 1430 1444 1449 1495 1992 2428 2450 2727 2835 2861 2892 2918 2931 2953 2966 2968 2968 2996 3004 3007 3011", "poses_and_their_eV_above_it_on_the_structures_mesh": [["C to 1 Ru (×2); H to 1 Ru (×2); C to 2 Ru (×2)", 0.0], ["C to 1 Ru (×2); H to 1 Ru (×3); C to 2 Ru (×2)", 0.05], ["C to 1 Ru (×2); C to 2 Ru; H to 1 Ru (×2)", 0.11], ["C to 1 Ru (×2); C to 2 Ru", 0.14]], "structure_Å": "C1 0.00 0.00 3.10; H2 0.77 0.17 2.33; H3 -0.26 0.97 3.55; H4 0.44 -0.64 3.88; C5 -1.24 -0.68 2.51; H6 -1.77 0.18 1.87; C7 -0.93 -1.87 1.64; H8 0.16 -2.20 1.75; C9 -1.86 -3.02 1.65; H10 -1.34 -4.04 1.73; C11 -3.17 -2.99 2.28; C12 -3.61 -4.30 2.92; H13 -3.26 -5.12 2.26; C14 -2.92 -4.49 4.28; H15 -1.83 -4.45 4.19; H16 -3.18 -5.48 4.70; H17 -3.24 -3.73 5.01; C18 -5.12 -4.44 3.07; H19 -5.39 -5.44 3.46; H20 -5.67 -4.30 2.11; H21 -5.55 -3.69 3.75; C22 -3.53 -1.70 3.03; H23 -4.22 -1.94 3.85; H24 -4.07 -1.00 2.37; C25 -2.29 -0.99 3.58; H26 -2.58 -0.06 4.09; H27 -1.80 -1.63 4.34; Ru(s) -1.59 -0.49 0.12; Ru(s) 0.46 -2.21 -0.24; Ru(s) -1.29 -4.33 -0.24; Ru(s) -3.38 -2.68 0.12"}, "run_times": ["a search for a fragment's poses with the learned potential PET-MAD (123 atoms): 693 s on 16 vCPUs (AMD EPYC).", "relaxations with a learned potential, and not DFT (123 atoms): 23 s on one shared H100.", "rev-vdW-DF2 relaxation of a slab, 5 runs (96 to 123 atoms): 107 to 743 s each on 16 vCPUs (AMD EPYC, Intel Xeon).", "rev-vdW-DF2 single point on a slab, with a search for lower electronic states, 3 runs (96 to 123 atoms): 45 to 512 s each on 16 vCPUs (AMD EPYC, Intel Xeon).", "r²SCAN+rVV10 single point on a slab, with a search for lower electronic states, 2 runs (96 to 123 atoms): 422 to 813 s each on 16 vCPUs (Intel Xeon).", "optB88-vdW single point on a slab, with a search for lower electronic states, 2 runs (96 to 123 atoms): 58 to 115 s each on 16 vCPUs (AMD EPYC).", "RPBE single point on a slab, with a search for lower electronic states, 2 runs (96 to 123 atoms): 39 to 221 s each on 16 vCPUs (AMD EPYC, Intel Xeon).", "rev-vdW-DF2 force constants of an adsorbate by finite differences in the DFT code, 5 runs (123 atoms): 1,068 to 5,608 s each on 16 vCPUs (AMD EPYC, Intel Xeon)."]}